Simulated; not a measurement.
{"material": "amorphous Hf₆₈Al₃₂ oxynitride with 37% N", "family": "amorphous high-κ oxides", "design": {"base": "Hf", "second": "Al", "second_percent": 32, "third": null, "third_percent": 0, "fourth": null, "fourth_percent": 0, "nitrogen": 37}, "nominal_atomic_percent": {"Al": 12.54, "Hf": 26.64, "N": 22.51, "O": 38.32}, "method": "One cell of this glass, which learned potentials quenched from the melt and DFT then relaxed. One cell's values scatter about the glass's. Springs kept the hot anions from pairing. So fast a quench leaves more disorder than a real glass has, and the composition may really crystallise or unmix. VASP then calculated the cells in r²SCAN+rVV10 at one k-point, without spin. A cell counts as relaxed if no force is over 0.15 eV/Å. A learned potential proposes how the ions follow a strain or a field, and directions in which it slides are pinned. That can leave one cell's modulus a fifth too high. The moduli are Voigt's averages, an upper bound. Neighbours are counted within 1.32 times the cation's usual distance to its three nearest anions, and their means are over the cations. The mean bond length averages each kind of bond's median. The formation energy is from the elements' crystals and molecules, whose runs had their own cutoff and k-meshes, with no correction. The electrons' responses are plain r²SCAN's. The spectrum is of independent electrons on a finer mesh, with the empty bands raised by HSE06's shift. Tauc's line is fitted where α is 30,000 to 200,000 per cm, and no gap is given where it ends well below the cells' lowest transitions. The index is at 633 nm, from ε∞ in a finite field, with that spectrum's dispersion.", "check_against_measurements": {"summary": "Against measurements on dense films and bulk glasses of oxides and oxynitrides, this method's mean error, and its root-mean-square error in a change, were: density 1% low and 5% (45 cases); Young's modulus 18% low and 21% (29 cases); index 1% high and 3% (34 cases); dielectric constant κ 3% low and 37% (76 cases); Tauc gap 13% low and 23% (31 cases, and 1 with no value). Over amorphous materials of all sorts, they were 1% high and 2% for 50 bond lengths, and 1% high and 13% for 53 coordination numbers. No formation energy or thermal conductivity was compared.", "properties": {"density": {"bar": "met", "least_change_taken_as_resolved": "12%"}, "Young's modulus": {"bar": "missed, with an error in a change of 21% (23% among films), against a bar of 11% and 64% for predicting no change", "least_change_taken_as_resolved": "26%"}, "refractive index": {"bar": "missed, with an error in a change of 4.1% among films, against a bar of 3.5% and 19% for predicting no change", "least_change_taken_as_resolved": "7%"}, "dielectric constant κ": {"bar": "missed, with an error in a change of 37% (45% among films), against a bar of 15% and 90% for predicting no change", "least_change_taken_as_resolved": "57%"}, "Tauc gap": {"bar": "missed, with an error in a change of 23%, against a bar of 9% and 39% for predicting no change", "least_change_taken_as_resolved": "26%"}, "mean bond length": {"bar": "missed, with an error in a change of 2.7% among films, against a bar of 2% and 22% for predicting no change", "least_change_taken_as_resolved": "4%"}, "mean coordination number": {"bar": "missed, with an error in a change of 13% (15% among films), against a bar of 10% and 69% for predicting no change", "least_change_taken_as_resolved": "17%"}}}, "atoms_in_the_cell": {"Al": 13, "Hf": 27, "N": 23, "O": 39}, "density_g_per_cm3": 8.212, "youngs_modulus_gpa": 181.445, "mean_coordination": 5.425, "mean_bond_length_angstrom": 2.057, "formation_energy_ev_per_atom": -2.825, "bulk_modulus_gpa": 132.979, "shear_modulus_gpa": 71.29, "failures": [], "structure_from_the_learned_potential": {"cubic_cell_side_angstrom": 10.737, "positions_angstrom": {"Al": [[7.579, 6.144, 2.506], [8.404, 7.234, 5.282], [9.106, 3.637, 2.334], [10.33, 5.624, 3.971], [7.784, 9.77, 3.6], [1.728, 6.002, 9.228], [5.642, 1.921, 2.477], [7.684, 7.991, 10.734], [4.097, 9.989, 0.555], [2.416, 1.617, 0.049], [3.488, 4.128, 1.02], [3.956, 8.646, 8.81], [4.774, 9.896, 3.247]], "Hf": [[10.439, 2.683, 5.692], [10.037, 8.554, 2.292], [5.619, 5.935, 8.955], [0.333, 3.428, 0.269], [2.293, 0.047, 6.437], [9.948, 0.934, 3.05], [3.13, 5.898, 6.676], [2.355, 0.709, 2.907], [9.224, 5.731, 8.373], [5.283, 8.828, 6.025], [5.1, 1.09, 8.382], [7.633, 4.024, 5.181], [7.155, 0.889, 5.705], [6.395, 3.714, 0.211], [0.275, 8.348, 7.219], [10.434, 0.687, 8.427], [1.23, 9.439, 10.426], [7.57, 9.024, 8.068], [2.124, 8.202, 4.467], [2.038, 3.647, 3.632], [2.288, 2.761, 8.14], [4.622, 7.05, 1.16], [7.844, 2.966, 8.126], [4.442, 5.836, 3.914], [1.472, 6.475, 1.82], [4.626, 3.006, 5.504], [8.403, 0.619, 0.344]], "N": [[8.907, 4.261, 6.791], [0.458, 7.159, 3.501], [2.413, 10.723, 0.815], [9.726, 2.204, 1.378], [0.944, 1.687, 6.968], [5.839, 6.529, 2.634], [7.305, 4.763, 9.18], [8.47, 5.733, 4.152], [4.023, 7.324, 5.274], [0.824, 1.836, 4.041], [2.161, 2.788, 1.45], [3.192, 10.067, 4.294], [1.005, 2.085, 9.649], [8.644, 10.193, 2.028], [6.481, 2.647, 6.625], [6.389, 10.514, 7.245], [3.061, 5.16, 2.491], [3.704, 1.701, 6.92], [3.177, 4.476, 5.192], [4.723, 5.085, 10.626], [6.161, 9.932, 4.405], [1.322, 9.888, 8.332], [0.495, 7.904, 0.769]], "O": [[4.983, 3.31, 1.671], [6.958, 1.802, 1.26], [4.762, 4.975, 7.445], [7.572, 9.673, 10.082], [10.268, 10.51, 10.365], [0.312, 6.916, 8.729], [3.502, 2.225, 3.931], [8.421, 7.352, 1.464], [8.734, 8.381, 4.017], [7.109, 7.919, 6.248], [5.064, 9.031, 1.706], [3.13, 6.952, 8.563], [7.749, 4.532, 1.651], [4.656, 10.293, 9.617], [6.291, 2.282, 9.454], [3.718, 9.535, 7.206], [10.599, 4.727, 2.321], [8.932, 2.936, 4.001], [3.635, 2.147, 9.61], [9.397, 9.692, 7.623], [8.277, 7.378, 9.156], [6.2, 2.095, 4.168], [10.073, 4.519, 9.674], [1.777, 5.186, 0.074], [0.563, 10.168, 2.797], [0.469, 4.423, 4.907], [3.322, 8.436, 10.528], [5.519, 7.965, 8.131], [6.075, 7.348, 10.571], [0.923, 9.506, 5.61], [2.978, 7.665, 2.574], [8.847, 1.661, 9.334], [9.513, 7.048, 6.627], [8.966, 1.571, 6.739], [8.683, 0.312, 4.51], [5.81, 4.673, 4.802], [1.555, 7.128, 6.171], [1.912, 4.713, 7.988], [4.528, 0.594, 2.174]]}}, "structure_relaxed_by_dft": {"cubic_cell_side_angstrom": 10.734, "positions_angstrom": {"Al": [[7.587, 6.148, 2.487], [8.39, 7.228, 5.269], [9.126, 3.64, 2.331], [10.336, 5.626, 3.994], [7.789, 9.775, 3.599], [1.692, 6.004, 9.223], [5.649, 1.92, 2.487], [7.651, 7.991, 10.725], [4.101, 9.976, 0.554], [2.438, 1.614, 0.045], [3.513, 4.115, 1.03], [3.948, 8.646, 8.806], [4.775, 9.903, 3.254]], "Hf": [[10.453, 2.68, 5.695], [10.035, 8.569, 2.29], [5.613, 5.933, 8.961], [0.348, 3.422, 0.26], [2.297, 0.066, 6.404], [9.928, 0.946, 3.045], [3.109, 5.907, 6.682], [2.346, 0.708, 2.895], [9.216, 5.731, 8.369], [5.264, 8.827, 6.028], [5.115, 1.093, 8.376], [7.624, 3.997, 5.162], [7.166, 0.871, 5.716], [6.418, 3.706, 0.223], [0.267, 8.357, 7.201], [10.444, 0.689, 8.42], [1.231, 9.436, 10.408], [7.568, 9.001, 8.051], [2.118, 8.204, 4.458], [2.04, 3.657, 3.627], [2.303, 2.777, 8.138], [4.604, 7.033, 1.16], [7.838, 2.96, 8.13], [4.455, 5.832, 3.924], [1.456, 6.466, 1.805], [4.609, 2.999, 5.507], [8.387, 0.625, 0.318]], "N": [[8.876, 4.273, 6.783], [0.449, 7.155, 3.494], [2.42, 10.715, 0.81], [9.739, 2.21, 1.368], [0.957, 1.696, 6.977], [5.841, 6.526, 2.632], [7.298, 4.752, 9.196], [8.47, 5.717, 4.138], [4.002, 7.327, 5.276], [0.838, 1.822, 4.055], [2.177, 2.785, 1.447], [3.198, 10.078, 4.311], [1.034, 2.075, 9.644], [8.647, 10.213, 2.028], [6.463, 2.612, 6.652], [6.376, 10.491, 7.238], [3.085, 5.17, 2.482], [3.709, 1.698, 6.924], [3.171, 4.479, 5.191], [4.731, 5.072, 10.626], [6.168, 9.936, 4.415], [1.318, 9.896, 8.315], [0.489, 7.901, 0.771]], "O": [[5.001, 3.313, 1.681], [6.975, 1.807, 1.285], [4.725, 4.949, 7.467], [7.574, 9.671, 10.071], [10.269, 10.512, 10.371], [0.294, 6.944, 8.728], [3.498, 2.231, 3.933], [8.411, 7.369, 1.45], [8.734, 8.379, 4.01], [7.088, 7.898, 6.234], [5.046, 9.026, 1.721], [3.098, 6.956, 8.565], [7.776, 4.536, 1.643], [4.657, 10.278, 9.61], [6.34, 2.23, 9.494], [3.701, 9.542, 7.205], [10.639, 4.715, 2.34], [8.948, 2.914, 3.985], [3.658, 2.152, 9.604], [9.387, 9.697, 7.62], [8.232, 7.356, 9.151], [6.21, 2.118, 4.177], [10.096, 4.523, 9.652], [1.774, 5.191, 0.068], [0.57, 10.179, 2.78], [0.476, 4.416, 4.923], [3.316, 8.43, 10.532], [5.492, 7.955, 8.108], [6.037, 7.371, 10.561], [0.918, 9.508, 5.602], [2.963, 7.664, 2.577], [8.884, 1.683, 9.341], [9.492, 7.053, 6.621], [8.972, 1.583, 6.747], [8.702, 0.296, 4.523], [5.811, 4.68, 4.843], [1.53, 7.119, 6.149], [1.867, 4.719, 7.978], [4.525, 0.6, 2.18]]}}, "run_times": ["melt and quench on the learned potential PET-MAD-S 1.6 (with VASP's single points, to correct its pressure), 6 runs (97 to 102 atoms): 5,177 to 5,506 s each on 4 vCPUs (AMD EPYC).", "r²SCAN+rVV10 relaxation in VASP, 6 runs (97 to 102 atoms): 292 to 2,593 s each on 16 vCPUs (AMD EPYC).", "r²SCAN response to a field in VASP, 4 runs (97 to 102 atoms): 1,085 to 1,792 s each on 16 vCPUs (AMD EPYC, Intel Xeon).", "r²SCAN+rVV10 force constants in VASP, 4 runs (97 to 102 atoms): 401 to 1,093 s each on 16 vCPUs (AMD EPYC, Intel Xeon).", "r²SCAN+rVV10 elastic constants in VASP, 6 runs (97 to 102 atoms): 669 to 1,359 s each on 16 vCPUs (AMD EPYC, Intel Xeon).", "HSE06 levels in VASP, 4 runs (97 to 102 atoms): 143 to 255 s each on 16 vCPUs (AMD EPYC, Intel Xeon).", "r²SCAN optical spectrum in VASP, 4 runs (97 to 102 atoms): 553 to 1,266 s each on 16 vCPUs (AMD EPYC, Intel Xeon)."]}